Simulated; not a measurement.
{"formula": "NaClO4·2H2O", "space_group": "P-1", "property": "electronic permittivity and Born charges", "method": {"name": "HSE06 perturbation theory, with the ions held, on the structure from r²SCAN+rVV10", "program": "dft", "known_error": "In our tests of HSE06 on 19 crystals without moments, the electronic permittivity was typically 2% from the measured one, and at worst 35% too low, but no tested crystal was molecular or hydrogen-bonded."}, "notes": ["The indices and the reflectance, at normal incidence, hold well below the gap and above the vibrations, and the polarisability is by Clausius and Mossotti's relation. A single permittivity is a mean over directions, and the single index and the reflectance follow from the mean electronic permittivity. The principal indices are listed lowest first, and the birefringence is their spread.", "Tensors have x along a and y in the plane of a and b, and a Born tensor is that of the atom at its site's listed position, with a row for each direction of the field. An element's sites are numbered in the structure's order.", "The structure's stability wasn't tested in HSE06.", "The remaining notes are on the crystal's structure and ground state.", "The gap in r²SCAN+rVV10 is typically 20 to 30% too narrow, by our tests."], "structure": {"cell": {"a": 6.012, "b": 6.895, "c": 7.399, "alpha": 63.9, "beta": 84.4, "gamma": 68.81}, "sites": [["Na", "2i", 0.2067, 0.1092, 0.0121], ["H", "2i", 0.1463, 0.6947, 0.3107], ["H", "2i", 0.2711, 0.6107, 0.1544], ["H", "2i", 0.4523, 0.1743, 0.6405], ["H", "2i", 0.4478, 0.929, 0.7257], ["Cl", "2i", 0.2218, 0.6451, 0.7242], ["O", "2i", 0.0303, 0.8432, 0.7263], ["O", "2i", 0.1612, 0.7465, 0.1664], ["O", "2i", 0.1542, 0.5675, 0.5929], ["O", "2i", 0.2816, 0.4581, 0.9269], ["O", "2i", 0.4335, 0.7068, 0.6528], ["O", "2i", 0.4529, 0.0439, 0.7661]], "relaxed_in": "r²SCAN+rVV10", "starting_structure": "a calculated one from the Materials Project"}, "values": {"electronic_permittivity": 2.05, "refractive_index": 1.43, "principal_refractive_indices": [1.416, 1.431, 1.449], "birefringence": 0.033, "reflectance_below_the_gap": 0.032, "electronic_polarisability_Å3_per_formula_unit": 7.93, "electronic_permittivity_tensor": [[2.02, 0.02, 0], [0.02, 2.06, 0.03], [0, 0.03, 2.08]], "born_charges_e": [{"site": "Na", "mean": 1.08, "tensor": [[1.06, -0.03, -0.06], [-0.01, 1.14, 0.06], [-0.06, -0.08, 1.06]]}, {"site": "H1", "mean": 0.55, "tensor": [[0.41, 0, 0.05], [0.02, 0.4, 0.2], [-0.02, 0.13, 0.85]]}, {"site": "H2", "mean": 0.45, "tensor": [[0.49, -0.08, 0.08], [-0.08, 0.44, 0.07], [0.08, 0.13, 0.43]]}, {"site": "H3", "mean": 0.47, "tensor": [[0.45, -0.01, -0.18], [-0.03, 0.47, -0.06], [-0.13, -0.03, 0.51]]}, {"site": "H4", "mean": 0.53, "tensor": [[0.53, 0.35, 0.07], [0.2, 0.75, 0.04], [0.03, 0, 0.32]]}, {"site": "Cl", "mean": 3.27, "tensor": [[3.32, -0.02, -0.02], [0.13, 3.21, 0.03], [0.05, 0.16, 3.29]]}, {"site": "O1", "mean": -1.06, "tensor": [[-0.93, 0.49, 0.04], [0.45, -1.52, -0.07], [0.06, -0.08, -0.73]]}, {"site": "O2", "mean": -0.9, "tensor": [[-0.9, 0.03, -0.03], [-0.01, -0.85, -0.18], [-0.01, -0.14, -0.96]]}, {"site": "O3", "mean": -1.14, "tensor": [[-0.92, -0.33, -0.33], [-0.36, -1.16, -0.5], [-0.35, -0.51, -1.36]]}, {"site": "O4", "mean": -1.13, "tensor": [[-0.75, -0.02, 0], [-0.03, -0.91, 0.32], [-0.02, 0.36, -1.72]]}, {"site": "O5", "mean": -1.22, "tensor": [[-1.83, -0.23, 0.34], [-0.23, -0.92, 0.06], [0.34, 0, -0.92]]}, {"site": "O6", "mean": -0.91, "tensor": [[-0.93, -0.15, 0.05], [-0.05, -1.03, 0.02], [0.04, 0.08, -0.77]]}]}, "ground_state": {"method": "r²SCAN+rVV10", "program": "dft", "energy_above_hull_meV_per_atom": 32, "magnetic_order": "none"}, "notes_on_the_results": {"notes": ["Light that passes straight through the layers has indices of 1.417 and 1.438, which differ by 0.021."]}, "run_times": {"this_property": ["HSE06 single point (24 atoms, 12 k-points): 11 s on 16 vCPUs (AMD EPYC).", "HSE06 DFPT permittivity and Born charges with their ground state (24 atoms, 12 k-points, further k-points of its own for the field's response): 52 s on 16 vCPUs (AMD EPYC).", "Together these used 17 vCPU-minutes."]}}